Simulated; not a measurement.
{"formula": "SbICl4", "space_group": "P1", "property": "relaxed structure and formation energy", "method": {"name": "r²SCAN+rVV10", "program": "dft", "known_error": "On crystals of molecules or chains in our tests, it missed measured formation enthalpies by 0.07 eV per atom and volumes by 3% on average. Its competing phases and elements may have used any of our builds. Put on one zero, their energies agreed within 0.13 meV per atom in nine of ten, but about one magnetic run in fifty ended in another state."}, "notes": ["The values with spin–orbit coupling rest on a further run, with no atom moved. All the others leave it out.", "The hull is built from a list of measured and predicted phases of these elements, in the same method. Most of those were relaxed by a learned potential and then loosely by DFT, which in a few left the potential's cell as it was.", "The cohesive energy is relative to free atoms, and not to free molecules.", "A label such as Cl1 counts that element's sites, in the structure's order.", "The formation energy is relative to rhombohedral Sb, solid I₂ and Cl₂ molecules.", "Our list of phases has no other structure of this formula, so none was compared."], "caution": "Some of these results are doubtful; see the notes after them.", "values": {"formation_energy_eV_per_atom": -0.73, "energy_above_hull_meV_per_atom": 95, "cohesive_energy_eV_per_atom": 2.31, "band_gap_eV": 1.04, "gap_is_direct": true, "least_direct_gap_eV": 1.04, "density_g_per_cm3": 3.17, "volume_Å3_per_atom": 34.11, "magnetic_order": "none", "formation_energy_with_spin_orbit_eV_per_atom": -0.731, "band_gap_with_spin_orbit_eV": 1.0, "least_direct_gap_with_spin_orbit_eV": 1.0, "dimensions_of_bonding": 0, "is_polar": true, "nearest_neighbours_Å": {"Sb–Cl": 2.36, "I–Cl": 2.4}, "neighbours": {"Sb": "4 Cl (3 at 2.36 to 2.38 and 1 at 3.30 Å) [SbCl₃ trigonal pyramid; 2 more Cl at 3.76 to 3.86 Å]", "I": "1 Cl at 2.40 Å", "Cl1": "1 Sb at 2.36 Å", "Cl2": "1 Sb at 2.37 Å", "Cl3": "1 I at 2.40 Å and 1 Sb at 3.30 Å (I–Cl–Sb 108°)", "Cl4": "1 Sb at 2.38 Å"}, "lowest_mixture_of_other_formulas": [{"formula": "SbCl3", "space_group": "Pnma", "share_of_atoms": 0.5, "formation_energy_eV_per_atom": -1.099, "structure_is_from": "the Materials Project"}, {"formula": "SbI3Cl8", "space_group": "P-1", "share_of_atoms": 0.25, "formation_energy_eV_per_atom": -0.596, "structure_is_from": "the Materials Project"}, {"formula": "SbI5Cl6", "space_group": "P-1", "share_of_atoms": 0.25, "formation_energy_eV_per_atom": -0.505, "structure_is_from": "OQMD"}], "energy_above_that_mixture_meV_per_atom": 95}, "structure": {"cell": {"a": 5.05, "b": 6.043, "c": 7.637, "alpha": 90.65, "beta": 106.31, "gamma": 112.6}, "sites": [["Sb", "1a", 0, 0, 0], ["I", "1a", 0.0776, 0.6175, 0.5438], ["Cl", "1a", 0.2932, 0.179, 0.3058], ["Cl", "1a", 0.5743, 0.7299, 0.0747], ["Cl", "1a", 0.6018, 0.753, 0.5714], ["Cl", "1a", 0.7838, 0.2883, 0.9305]], "relaxed_in": "r²SCAN+rVV10", "before_relaxation": {"source": "a calculated one from the Alexandria database", "space_group": "P1", "cell": {"a": 4.982, "b": 7.261, "c": 8.839, "alpha": 103.46, "beta": 102.81, "gamma": 109.78}, "sites": [["Sb", "1a", 0, 0, 0], ["I", "1a", 0.0558, 0.673, 0.5152], ["Cl", "1a", 0.2459, 0.1511, 0.2891], ["Cl", "1a", 0.5589, 0.7413, 0.0091], ["Cl", "1a", 0.6204, 0.7814, 0.5553], ["Cl", "1a", 0.7884, 0.2463, 0.973]]}}, "notes_on_the_results": {"notes": ["DFT reaches this structure both by itself and after a learned potential has taken the relaxation's first steps. No distortion of lower symmetry was looked for, except any that an order of spins or orbitals brings, so the crystal may be unstable against one.", "The crystal's relaxation moved far from the starting structure.", "The strongest bonds, judged by their lengths, form separate SbCl₃ and ICl groups, and the shortest contact between those is I–Cl at 2.88 Å. That joins two of one kind of part, and not parts of different kinds.", "No moments survive from a start with parallel spins.", "The band gap is direct, at the zone-boundary point k = (0.5, 0, 0). Here k is in the reciprocal axes of the conventional cell.", "In our tests on crystals of molecules, so narrow a gap in r²SCAN+rVV10 was typically 25 to 40% narrower than HSE06's, which may itself be too narrow."]}, "run_times": {"relaxation_and_ground_state": ["The learned potential PET-MAD, first guess at the structure, which DFT may not use (6 atoms): 9 s on 4 vCPUs (Intel Xeon).", "r²SCAN+rVV10 single point, 3 runs (6 atoms): from 14 s (32 k-points) to 38 s (60 k-points, spin-polarised) on 4 vCPUs (Intel Xeon), summing to 88 s.", "r²SCAN+rVV10 relaxation, 6 runs (6 atoms): from 6 s (60 k-points, 4 steps) to 73 s (192 k-points, 12 steps) on 16 vCPUs, summing to 2.2 min.", "r²SCAN+rVV10 single point with band energies (6 atoms, 48 k-points, bands at 190 k-points): 18 s on 16 vCPUs (Intel Xeon).", "r²SCAN+rVV10 single point with band energies (6 atoms, 48 k-points, bands at 29 k-points): 22 s on 4 vCPUs (Intel Xeon).", "r²SCAN+rVV10+SOC single point with band energies (6 atoms, 32 k-points, bands at 12 k-points): 8 s on 16 vCPUs (Intel Xeon).", "r²SCAN+rVV10+SOC single point with band energies (6 atoms, 32 k-points, with a search for the band edges over many further k-points): 75 s on 4 vCPUs (Intel Xeon).", "Together these used 56 vCPU-minutes."]}}